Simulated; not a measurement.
{"formula": "Sr2Au3GaAl4", "space_group": "P-4m2", "property": "relaxed structure and formation energy", "method": {"name": "r²SCAN", "program": "our DFT code", "known_error": "On alloys and other crystals with few anions or none in our tests, it missed measured formation enthalpies by 0.05 eV per atom and volumes by 1.5% on average. Its competing phases and elements may have used any of our builds. Put on one zero, their energies agreed within 0.13 meV per atom in nine of ten, but about one magnetic run in fifty ended in another state."}, "notes": ["A learned potential took the relaxation's first steps, and DFT finished it. No distortion of lower symmetry was looked for, except any that an order of spins or orbitals brings, so the crystal may be unstable against one.", "The values with spin–orbit coupling rest on a further run, with no atom moved. All the others leave it out. In our tests on six compounds, our DFT code and VASP differed by 0.01 eV per atom on average in the coupling's effect on the formation energy.", "The hull is built from a list of measured and predicted phases of these elements, in the same method. Most of those were relaxed by a learned potential and then loosely by DFT, which in a few left the potential's cell as it was.", "In our tests the cohesive energies of 22 transition metals missed by 0.4 eV per atom on average, and a compound carries its elements' errors in proportion.", "The states at the Fermi level are averaged over about 0.1 eV.", "A label such as Au1 counts that element's sites, in the structure's order.", "The formation energy is relative to fcc Sr (ferromagnetic in r²SCAN, unlike the real metal; the moments lower that metal by about 8 meV per Sr atom), fcc Au, α-Ga and fcc Al.", "Our list of phases has no other structure of this formula, so none was compared."], "structure": {"cell": {"a": 4.444, "c": 10.707}, "sites": [["Sr", "2g", 0, 0.5, 0.2477], ["Au", "1a", 0, 0, 0], ["Au", "2g", 0, 0.5, 0.6275], ["Ga", "1b", 0.5, 0.5, 0], ["Al", "1c", 0.5, 0.5, 0.5], ["Al", "1d", 0, 0, 0.5], ["Al", "2g", 0, 0.5, 0.8673]], "relaxed_in": "r²SCAN", "before_relaxation": {"source": "a calculated one from the Alexandria database", "space_group": "P-4m2", "cell": {"a": 4.464, "c": 10.845}, "sites": [["Sr", "2g", 0, 0.5, 0.2491], ["Au", "1a", 0, 0, 0], ["Au", "2g", 0, 0.5, 0.6279], ["Ga", "1b", 0.5, 0.5, 0], ["Al", "1c", 0.5, 0.5, 0.5], ["Al", "1d", 0, 0, 0.5], ["Al", "2g", 0, 0.5, 0.8661]]}}, "values": {"formation_energy_eV_per_atom": -0.639, "energy_above_hull_meV_per_atom": 7, "cohesive_energy_eV_per_atom": 3.75, "band_gap_eV": 0.0, "states_at_fermi_level_per_eV_per_atom": 0.42, "unenhanced_sommerfeld_coefficient_mJ_per_K2_per_mol_of_atoms": 1.0, "density_g_per_cm3": 7.41, "volume_Å3_per_atom": 21.14, "magnetic_order": "none", "formation_energy_with_spin_orbit_eV_per_atom": -0.662, "band_gap_with_spin_orbit_eV": 0.0, "states_at_fermi_level_with_spin_orbit_per_eV_per_atom": 0.43, "dimensions_of_bonding": 3, "is_polar": false, "nearest_neighbours_Å": {"Au–Al": 2.57, "Ga–Al": 2.64, "Sr–Al": 3.37}, "neighbours": {"Sr": "8 Al (4 at 3.37 and 4 at 3.50 Å), 6 Au (4 at 3.41 and 2 at 3.46 Å) and 2 Ga at 3.46 Å", "Au1": "4 Al at 2.64 Å, 4 Ga at 3.14 Å and 4 Sr at 3.46 Å [distorted cuboctahedron]", "Au2": "5 Al (1 at 2.57 and 4 at 2.61 Å) and 4 Sr at 3.41 Å", "Ga": "4 Al at 2.64 Å, 4 Au at 3.14 Å and 4 Sr at 3.46 Å [distorted cuboctahedron]", "Al1 and Al2": "4 Au at 2.61 Å, 4 Al at 3.14 Å and 4 Sr at 3.50 Å [distorted cuboctahedron]", "Al3": "3 Au (1 at 2.57 and 2 at 2.64 Å), 2 Ga at 2.64 Å and 4 Sr at 3.37 Å"}, "lowest_mixture_of_other_formulas": [{"formula": "Sr4Au9Al13", "space_group": "P-6m2", "share_of_atoms": 0.433, "formation_energy_eV_per_atom": -0.638, "structure_is_by_analogy": true}, {"formula": "SrAu2Al2", "space_group": "I4/mmm", "share_of_atoms": 0.333, "formation_energy_eV_per_atom": -0.701, "structure_is_from": "OQMD"}, {"formula": "SrGa2", "space_group": "P6/mmm", "share_of_atoms": 0.15, "formation_energy_eV_per_atom": -0.602, "structure_is_from": "the Materials Project"}, {"formula": "SrAuAl3", "space_group": "I4mm", "share_of_atoms": 0.083, "formation_energy_eV_per_atom": -0.539, "structure_is_by_analogy": true}], "energy_above_that_mixture_meV_per_atom": 7}, "notes_on_the_results": {"notes": ["No lower state came from starting with parallel or opposed spins."]}, "run_times": {"relaxation_and_ground_state": ["The learned potential PET-MAD, first guess at the structure, which DFT may not use (10 atoms): 9 s on 4 vCPUs (AMD EPYC).", "Our DFT code, r²SCAN single point, 11 runs: from 10 s (10 atoms, 144 k-points, light settings) to 39 s (20 atoms, 72 k-points, spin-polarised, light settings) on 4 vCPUs (AMD EPYC), summing to 4.0 min.", "Our DFT code, r²SCAN single point (20 atoms, 72 k-points, spin-polarised, light settings): 18 s on 16 vCPUs (AMD EPYC).", "Our DFT code, r²SCAN relaxation, 2 runs (10 atoms, 5 steps): 12 s (196 k-points) and 15 s (432 k-points) on 16 vCPUs (AMD EPYC).", "Our DFT code, r²SCAN single point with band energies (10 atoms, 200 k-points, bands at 121 k-points): 15 s on 16 vCPUs (AMD EPYC).", "Our DFT code, r²SCAN single point with density of states (10 atoms, 147 k-points, 1,176-point k-mesh for the density of states): 11 s on 16 vCPUs (AMD EPYC).", "Our DFT code, r²SCAN+SOC single point with density of states (10 atoms, 147 k-points, 1,176-point k-mesh for the density of states): 34 s on 16 vCPUs (AMD EPYC).", "Together these used 44 vCPU-minutes."]}}